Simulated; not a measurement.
{"formula": "LiLa2PtO6", "space_group": "P2_1/c", "property": "relaxed structure and formation energy", "method": {"name": "r²SCAN", "program": "our DFT code", "known_error": "On oxides and halides in our tests, it missed measured formation enthalpies by 0.07 eV per atom and volumes by 1% on average. Its competing phases and elements may have used any of our builds. Put on one zero, their energies agreed within 0.13 meV per atom in nine of ten, but about one magnetic run in fifty ended in another state."}, "notes": ["A learned potential took the relaxation's first steps, and DFT finished it. No distortion of lower symmetry was looked for, except any that an order of spins or orbitals brings, so the crystal may be unstable against one.", "The values with spin–orbit coupling rest on a further run, with no atom moved and the spins started along c. All the others leave it out. In our tests on six compounds, our DFT code and VASP differed by 0.01 eV per atom on average in the coupling's effect on the formation energy.", "The hull is built from a list of measured and predicted phases of these elements, in the same method. Most of those were relaxed by a learned potential and then loosely by DFT, which in a few left the potential's cell as it was.", "In our tests the cohesive energies of 22 transition metals missed by 0.4 eV per atom on average, and a compound carries its elements' errors in proportion.", "The states at the Fermi level are averaged over about 0.1 eV.", "A label such as O1 counts that element's sites, in the structure's order.", "The formation energy is relative to bcc Li, double hcp La, fcc Pt and O₂ molecules.", "Our list of phases has no other structure of this formula, so none was compared.", "Without a U, r²SCAN can turn an insulating oxide or halide with moments into a metal.", "The magnetic orders were compared without spin–orbit coupling, which is strong on Pt, and can change which is lowest.", "r²SCAN can give a metal moments that are too large, or that the real one lacks, and can choose the wrong order."], "caution": "Some of these results are doubtful; see the notes after them.", "structure": {"cell": {"a": 5.55, "b": 5.688, "c": 9.571, "beta": 125.03}, "sites": [["Li", "2a", 0, 0, 0], ["La", "4e", 0.2373, 0.0518, 0.7481], ["Pt", "2d", 0.5, 0, 0.5], ["O", "4e", 0.1667, 0.2002, 0.4554], ["O", "4e", 0.2636, 0.7152, 0.4586], ["O", "4e", 0.3331, 0.0187, 0.2543]], "relaxed_in": "r²SCAN", "before_relaxation": {"source": "a calculated one from the Alexandria database", "space_group": "P2_1/c", "cell": {"a": 5.56, "b": 5.838, "c": 9.631, "beta": 124.99}, "sites": [["Li", "2a", 0, 0, 0], ["La", "4e", 0.2352, 0.0635, 0.7489], ["Pt", "2d", 0.5, 0, 0.5], ["O", "4e", 0.1577, 0.1921, 0.453], ["O", "4e", 0.2661, 0.7106, 0.4526], ["O", "4e", 0.3427, 0.0266, 0.2536]]}}, "values": {"formation_energy_eV_per_atom": -2.469, "energy_above_hull_meV_per_atom": 0, "cohesive_energy_eV_per_atom": 5.69, "band_gap_eV": 0.0, "states_at_fermi_level_per_eV_per_atom": 0.35, "unenhanced_sommerfeld_coefficient_mJ_per_K2_per_mol_of_atoms": 0.82, "density_g_per_cm3": 7.73, "volume_Å3_per_atom": 12.37, "magnetic_order": "ferromagnetic", "kind_of_order_is_decided_in_this_method": false, "net_moment_μB_per_formula_unit": 1.0, "formation_energy_with_spin_orbit_eV_per_atom": -2.487, "band_gap_with_spin_orbit_eV": 0.0, "states_at_fermi_level_with_spin_orbit_per_eV_per_atom": 0.32, "dimensions_of_bonding": 3, "is_polar": false, "nearest_neighbours_Å": {"Pt–O": 1.97, "Li–O": 2.05, "La–O": 2.42}, "neighbours": {"Li": "6 O (2 at 2.05, 2 at 2.10 and 2 at 2.11 Å) [LiO₆ octahedron]", "La": "8 O at 2.42 to 2.74 Å [1 more O at 3.18 Å]", "Pt": "6 O (2 at 1.97, 2 at 1.98 and 2 at 2.00 Å) [PtO₆ octahedron]", "O1": "1 Pt at 2.00 Å, 1 Li at 2.10 Å and 3 La (1 at 2.42, 1 at 2.64 and 1 at 2.73 Å)", "O2": "1 Pt at 1.98 Å, 1 Li at 2.11 Å and 3 La (1 at 2.46, 1 at 2.66 and 1 at 2.74 Å)", "O3": "1 Pt at 1.97 Å, 1 Li at 2.05 Å and 2 La at 2.43 and 2.49 Å"}, "shortest_distances_of_other_pairs_Å": {"Li–La": 3.21, "La–Pt": 3.23, "La–La": 3.89, "Li–Pt": 3.92}, "lowest_mixture_of_other_formulas": [{"formula": "La5Pt2O12", "space_group": "C2/m", "share_of_atoms": 0.475, "formation_energy_eV_per_atom": -2.721, "structure_is_from": "Alexandria"}, {"formula": "Li2PtO3", "space_group": "C2", "share_of_atoms": 0.3, "formation_energy_eV_per_atom": -1.495, "structure_is_from": "the Materials Project"}, {"formula": "La2O2(O2)", "space_group": "C2/m", "share_of_atoms": 0.225, "formation_energy_eV_per_atom": -3.141, "structure_is_by_analogy": true}], "energy_above_that_mixture_meV_per_atom": -21}, "notes_on_the_results": {"notes": ["Through its 6 O, Li shares faces with 2 La, edges with 4 La, and corners with 2 La and 6 Pt. Through its 8 O, La shares faces with 1 Li and 1 Pt, edges with 2 Li, 4 La and 2 Pt, and corners with 1 Li, 6 La and 1 Pt. Through its 6 O, Pt shares faces with 2 La, edges with 4 La, and corners with 6 Li and 2 La.", "The relaxed crystal is itself among the listed phases, one from Alexandria.", "The magnetic order is undecided, since the lowest states are too close to rank with confidence."]}, "run_times": {"relaxation_and_ground_state": ["The learned potential PET-MAD, first guess at the structure, which DFT may not use (20 atoms): 17 s on 4 vCPUs (AMD EPYC).", "Our DFT code, r²SCAN single point (20 atoms, 36 k-points, spin-polarised): 19 s on 4 vCPUs (AMD EPYC).", "Our DFT code, r²SCAN single point, 17 runs: from 8 s (20 atoms, 120 k-points, light settings) to 54 s (40 atoms, 224 k-points, spin-polarised) on 16 vCPUs, summing to 6.9 min.", "Our DFT code, r²SCAN relaxation, 5 runs (spin-polarised): from 28 s (20 atoms, 150 k-points, 7 steps) to 2.7 min (40 atoms, 224 k-points, 2 steps) on 16 vCPUs, summing to 6.9 min.", "Our DFT code, r²SCAN single point with band energies, 2 runs (20 atoms, 448 k-points, spin-polarised): 41 s (bands at 25 k-points) and 62 s (bands at 272 k-points) on 16 vCPUs (AMD EPYC).", "Our DFT code, r²SCAN single point with density of states (20 atoms, 72 k-points, 576-point k-mesh for the density of states, spin-polarised): 30 s on 16 vCPUs (AMD EPYC).", "Our DFT code, r²SCAN+SOC single point with density of states (20 atoms, 72 k-points, 576-point k-mesh for the density of states): 94 s on 16 vCPUs (Intel Xeon).", "Together these used 4.7 vCPU-hours."]}}